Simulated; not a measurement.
{"formula": "LaPdPt2", "space_group": "R-3m", "property": "electric field gradients and quadrupole couplings", "method": {"name": "r²SCAN", "program": "our DFT code", "known_error": "These runs use's own PAW data, which differ from the ground state's."}, "notes": ["The gradients are for atoms at rest. Vzz is the tensor's principal value of largest size. A coupling is the size of eQVzz/h, for the isotope's tabulated quadrupole moment Q (Stone, IAEA, INDC(NDS)-0833, 2021). A site's number counts its element's sites in the structure's order.", "Spin–orbit coupling is left out, which can move the gradients at and beside Pt. In our tests it moved some heavy elements' by next to nothing, and Bi's in Bi₂Se₃ by over half.", "We haven't compared a gradient at Pt with measurement, so the known error doesn't cover it."], "caution": "Some of these results are doubtful; see the notes after them.", "structure": {"cell": {"a": 5.434, "c": 27.156}, "sites": [["La", "3a", 0, 0, 0], ["La", "6c", 0, 0, 0.1384], ["Pd", "3b", 0, 0, 0.5], ["Pd", "6c", 0, 0, 0.333], ["Pt", "18h", 0.1656, 0.8344, 0.2494]], "relaxed_in": "r²SCAN", "starting_structure": "a calculated one from the Alexandria database"}, "values": {"sites": {"La1": {"Vzz_1e21_V_per_m2": 13.7, "asymmetry": 0.0, "isotope": "139La", "quadrupole_coupling_size_MHz": 68.3, "highest_NQR_line_MHz": 14.6}, "La2": {"Vzz_1e21_V_per_m2": 0.64, "asymmetry": 0.0, "isotope": "139La", "quadrupole_coupling_size_MHz": 3.18, "highest_NQR_line_MHz": 0.681}, "Pd1": {"Vzz_1e21_V_per_m2": -12.1, "asymmetry": 0.0, "isotope": "105Pd", "quadrupole_coupling_size_MHz": 194, "highest_NQR_line_MHz": 58.1}, "Pd2": {"Vzz_1e21_V_per_m2": -8.03, "asymmetry": 0.0, "isotope": "105Pd", "quadrupole_coupling_size_MHz": 128, "highest_NQR_line_MHz": 38.4}, "Pt": {"Vzz_1e21_V_per_m2": -27.2, "asymmetry": 0.62, "Vzz_axis": "at 30° to its shortest bond (to Pt)"}}}, "ground_state": {"method": "r²SCAN", "program": "our DFT code", "energy_above_hull_meV_per_atom": 3, "magnetic_order": "none"}, "notes_on_the_results": {"notes": ["By Löwdin's projections in our DFT code, Pt's d orbitals hold 9.00 electrons, and dxy + dx²−y² − (dxz + dyz)/2 − dz² is +0.09, with z along the axis of Vzz. These counts move charge from anions to cations, so they compare only between sites with like neighbours, and to about 0.03 electron. A positive imbalance makes Vzz more positive, but uneven p orbitals, which aren't counted, often outweigh it.", "The gradient at Pd1, Pd2 and Pt is what is left of large parts that cancel. In our repeats of gradients over 0.3 × 10²¹ V/m² that passed our other checks, our DFT code's and VASP's sizes differed by over a quarter at 3 of 36 sites of Pd.", "At La1, La2, Pd1 and Pd2, a coarser mesh of k-points may change the gradient by up to a quarter, or by 0.04 × 10²¹ V/m² where it is small."]}, "run_times": {"this_property": ["Our DFT code, r²SCAN single point with electric field gradients (12 atoms, 864 k-points): 58 s on 4 vCPUs (Intel Xeon).", "Our DFT code, r²SCAN single point with electric field gradients on a coarser k-mesh as a check (12 atoms, 500 k-points): 53 s on 4 vCPUs (Intel Xeon).", "Our DFT code, r²SCAN single point (12 atoms, 500 k-points): 47 s on 4 vCPUs (AMD EPYC).", "Together these used 11 vCPU-minutes."]}}